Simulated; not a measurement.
{"formula": "YbRu2Si2", "space_group": "I4/mmm", "property": "phonon-limited electrical resistivity", "method": {"name": "An attempt at harmonic phonons and their coupling to the electrons by linear response in r²SCAN, without spin–orbit coupling, and then at the Boltzmann equation, whose result our own script scales to the converged plasma energy", "program": "dft", "known_error": "In our tests it gave 0.35 to 1.6 times the measured resistivities of 37 compounds, and typically 0.85 times, but no crystal in those tests has f electrons among its bands."}, "notes": ["The DFT code relaxed the crystal again in r²SCAN, where its volume is the same. Linear response gave its harmonic phonons and their coupling to the electrons, on a mesh that stands for a supercell 12 Å wide. The electrons' smearing of 0.4 eV, with which the phonons were calculated, can hide a weak charge-density wave. For the sums over the Fermi surface, the phonons and their coupling were interpolated onto a much denser mesh.", "The remaining notes are on the crystal's structure and ground state.", "r²SCAN binds trivalent Yb too weakly, by about 0.6 eV for each Yb atom beyond its usual error, and divalent YbCl₂ by 0.4, in our tests against measurement. It also puts Yb's filled 4f levels too high, which narrows the gap of a compound of divalent Yb or closes it."], "caution": "Some of these results are doubtful; see the notes after them.", "values": {"resistivity_300K_microohm_cm": null}, "structure": {"cell": {"a": 4.167, "c": 9.524}, "sites": [["Yb", "2a", 0, 0, 0], ["Ru", "4d", 0, 0.5, 0.25], ["Si", "4e", 0, 0, 0.3664]], "relaxed_in": "r²SCAN", "starting_structure": "a calculated one from the Materials Project"}, "ground_state": {"method": "r²SCAN", "program": "dft", "energy_above_hull_meV_per_atom": 0, "magnetic_order": "antiferromagnetic"}, "notes_on_the_results": {"notes": ["No value is given. The ground state has moments, which a run in PBEsol didn't keep, and this calculation is of the crystal without them.", "The run's numbers follow all the same. They may be far off.", "By the Boltzmann equation, phonons give a perfect crystal 21.3 μΩ cm at 300 K, as the inverse of its mean conductivity. It is 18.2 in the plane of a and b, and 32.7 along c.", "Carriers, in r²SCAN: a plasma energy of 2.75 eV, 0.59 states per eV per atom at the Fermi level, and a root mean square speed of 0.29 × 10⁶ m/s. The plasma energy is a root mean square over directions. It is 3.11 in the plane of a and b, and 1.84 along c. The density of states is averaged over much less than 0.1 eV, and a mean over that range differs from it.", "Scattering: λ = 0.15, and λ_tr = 0.16 with each collision counted by how much it turns the current. Half of λ_tr comes from phonons under 20.4 meV. The lifetime, by Drude's formula, is 30.3 fs.", "In μΩ cm, the resistivity is 1207 λ_tr over the square of the plasma energy in eV, times 0.92 for how fully 300 K excites the phonons, and times 0.90 for the rest: the current favours the states that scatter least, and the bands change within kT of the Fermi level. With only the temperature and the phonons' excitation changed, as in Ziman's formula, it rises by 0.384% per K at 300 K, and falls to 2.91 μΩ cm at 77 K, where that formula errs high. Half of the resistivity at 77 K comes from phonons under 14.7 meV.", "The mean free path, weighted by the current, is 10.6 nm. A square wire 8 nm wide along a, the best of three directions at right angles, would have 37.9 μΩ cm, if its walls scatter every electron diffusely. Wires in other directions may differ: in our two tests on cubic metals, they gave up to 7% more in NiAl, and about twice as much in ReO₃.", "By Drude's formula, the resistivity is scaled from the plasma energy on the Fermi surface's mesh to the converged one. The mean free path isn't scaled, and its change with the mesh isn't given. With an eighth of the points on the mesh for the Fermi surface, the resistivity comes out 9% higher, and changes by up to 27% along single directions, and the wire's differs by 7%. The density of states on the mesh for the Fermi surface is 3% below the converged one, so λ is probably about as much too low. The figure that is given for the states at the Fermi level is the converged one, and not the mesh's. The phonons' own mesh wasn't refined. At q = (0.5, 0, 0.5) in the reciprocal axes of the cell that is given, where a distortion would double the primitive cell, the phonons are merely interpolated, so an instability there could be missed.", "r²SCAN treats the f electrons of Yb as ordinary band electrons, which is wrong where they are nearly localised. Their repulsion, which is left out, makes them heavier and scatters the carriers, so the real resistivity may be several times higher. Semilocal functionals put Yb's filled 4f levels too high, which makes metals of some of its compounds that are really insulators, and this may be one. Spin–orbit coupling is left out, which may matter with Yb.", "The remaining notes are on the crystal's structure and ground state.", "DFT often gives a metal weak moments that the real one lacks, so this one's may not be real.", "Spin–orbit coupling takes the ground state's density of states at the Fermi level from 1.16 to 1.77 per eV per atom. So large a change may come from a sharp peak, and is then unreliable.", "Spin–orbit coupling takes the ground state's largest spin moment from 0.36 to 0.24 μB."]}, "run_times": {"this_property": ["r²SCAN single point, 2 runs (5 atoms): 7 s (128 k-points) and 15 s (1,152 k-points) on 4 vCPUs (Intel Xeon).", "r²SCAN relaxation (5 atoms, 512 k-points, 5 steps): 16 s on 4 vCPUs (Intel Xeon).", "r²SCAN DFPT electron–phonon coupling with its ground state, Boltzmann resistivity and Eliashberg equations (5 atoms, 432 k-points, 16-point q-mesh, 8,192-point fine k- and q-mesh): 29 min on 16 vCPUs (AMD EPYC).", "Together these used 7.8 vCPU-hours."]}}